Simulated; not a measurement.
{"formula": "Ag2HgGeTe2S2", "space_group": "Fmm2", "property": "Bader charges", "method": {"name": "r²SCAN+rVV10, with Bader's analysis of the density", "program": "our DFT code", "known_error": "In our tests on over 100 crystals, our DFT code's and VASP's mean charges of an element differed by 0.01 e in the median, and by about 0.3 e at most, in perchlorates, where our DFT code's match a calculation with all the electrons."}, "notes": ["A Bader charge is not an oxidation state: in a salt it's usually smaller, and in an alloy it also counts how the atoms share the space.", "Our own script averages the atoms' charges, and gives any maximum of the density on a bond between two like atoms of a non-metal or metalloid to those atoms.", "Electrons between the atoms, as in an electride, count as an atom's unless the density has a maximum there.", "The values leave out spin–orbit coupling.", "The remaining notes are on the crystal's structure and ground state.", "r²SCAN+rVV10 puts Cu's and Ag's filled d levels too high, so such a compound's gap is typically 0.6 to 1.1 eV too narrow, and can close."], "structure": {"cell": {"a": 8.329, "b": 8.748, "c": 11.895}, "sites": [["Ag", "8b", 0.25, 0.25, 0], ["Hg", "4a", 0, 0, 0.2274], ["Ge", "4a", 0, 0, 0.7073], ["Te", "8c", 0, 0.2281, 0.8454], ["S", "8d", 0.2225, 0, 0.6]], "relaxed_in": "r²SCAN+rVV10", "starting_structure": "a calculated one from the Open Quantum Materials Database"}, "values": {"mean_charges_e": {"Ag": 0.3, "Hg": 0.35, "Ge": 0.94, "Te": -0.21, "S": -0.74}, "mean_basin_volumes_Å3": {"Ag": 23.2, "Hg": 28.1, "Ge": 16.7, "Te": 36.3, "S": 26.5}}, "ground_state": {"method": "r²SCAN+rVV10", "program": "our DFT code", "energy_above_hull_meV_per_atom": 71, "magnetic_order": "none"}, "run_times": {"this_property": ["Our DFT code, r²SCAN+rVV10 single point with Bader charges (8 atoms, 432 k-points): 14 s on 16 vCPUs (AMD EPYC)."]}}